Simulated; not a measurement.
{"formula": "HfSn(PO4)2", "space_group": "C2/m", "property": "large polarons", "method": {"name": "r²SCAN, by Fröhlich's model and Feynman's solution of it, from the band masses, the Born charges and the vibrations at Γ", "program": "dft", "known_error": "In our tests on six simple semiconductors and halides, the electrons' coupling lay within 20% of the value that follows from measurements in five (listed by Devreese, arXiv:cond-mat/0004497) and was half of it in CuCl (whose measured phonon we took from memory), and holes, edges of d or f bands and compounds of Pb, Bi or Po weren't tested."}, "notes": ["The values leave out spin–orbit coupling.", "The remaining notes are on the crystal's structure and ground state.", "The gap in r²SCAN is typically 20 to 30% too narrow, by our tests."], "caution": "Some of these results are doubtful; see the notes after them.", "values": {"electron_frohlich_coupling": null, "electron_polaron_binding_meV": null, "electron_polaron_mass_m_e": null, "hole_frohlich_coupling": null, "hole_polaron_binding_meV": null, "hole_polaron_mass_m_e": null, "mean_longitudinal_polar_phonon_meV": null}, "structure": {"cell": {"a": 8.341, "b": 5.349, "c": 7.483, "beta": 89.74}, "sites": [["Hf", "2a", 0, 0, 0], ["Sn", "2c", 0, 0, 0.5], ["P", "4i", 0.3559, 0, 0.7721], ["O", "4i", 0.2329, 0, 0.9249], ["O", "4i", 0.2845, 0, 0.5877], ["O", "8j", 0.0371, 0.2639, 0.2017]], "relaxed_in": "r²SCAN", "starting_structure": "a calculated one from the Alexandria database"}, "ground_state": {"method": "r²SCAN", "program": "dft", "energy_above_hull_meV_per_atom": 55, "magnetic_order": "none"}, "notes_on_the_results": {"notes": ["A vibration at Γ is imaginary, at 82i cm⁻¹, so the crystal would distort. That vibration's kinetic energy is 58% Sn and 35% O. The model can't be solved with that vibration. ε∞, which doesn't depend on the vibrations, is 3.41."]}, "run_times": {"this_property": ["r²SCAN DFPT Γ-point phonons, permittivity and Born charges with their ground state (12 atoms, 63 k-points, further k-points of its own for the field's response): 42 s on 16 vCPUs (Intel Xeon).", "r²SCAN single point with band energies, 2 runs (12 atoms, 63 k-points, bands at 189 k-points): 9 to 11 s each on 16 vCPUs.", "Together these used 17 vCPU-minutes."]}}